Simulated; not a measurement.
{"formula": "Li17Ag3Sn6", "space_group": "P31m", "property": "Bader charges", "method": {"name": "r²SCAN, with Bader's analysis of the density", "program": "our DFT code", "known_error": "In our tests on over 100 crystals, our DFT code's and VASP's mean charges of an element differed by 0.01 e in the median, and by about 0.3 e at most, in perchlorates, where our DFT code's match a calculation with all the electrons."}, "notes": ["Sites are numbered by element in the order of the structure's list, and are given only where an element's atoms differ by 0.05 e or more.", "A Bader charge is not an oxidation state: in a salt it's usually smaller, and in an alloy it also counts how the atoms share the space.", "Our own script averages the atoms' charges, and gives any maximum of the density on a bond between two like atoms of a non-metal or metalloid to those atoms.", "Electrons between the atoms, as in an electride, count as an atom's unless the density has a maximum there.", "The values leave out spin–orbit coupling."], "values": {"mean_charges_e": {"Li": 0.85, "Ag": -0.97, "Sn": -1.93}, "charges_of_unlike_sites_e": {"Ag1": -0.89, "Ag2": -1.01, "Sn1": -1.57, "Sn2": -2.29}, "mean_basin_volumes_Å3": {"Li": 4.0, "Ag": 31.6, "Sn": 52.2}}, "structure": {"cell": {"a": 8.021, "c": 8.552}, "sites": [["Li", "1a", 0, 0, 0], ["Li", "2b", "1/3", "2/3", 0.235], ["Li", "2b", "1/3", "2/3", 0.5643], ["Li", "3c", 0.2971, 0, 0.5545], ["Li", "3c", 0.3098, 0, 0.2325], ["Li", "3c", 0.6487, 0, 0.0581], ["Li", "3c", 0.6621, 0, 0.7356], ["Ag", "1a", 0, 0, 0.3765], ["Ag", "2b", "1/3", "2/3", 0.8994], ["Sn", "3c", 0.3219, 0, 0.8925], ["Sn", "3c", 0.6481, 0, 0.3948]], "relaxed_in": "r²SCAN", "starting_structure": "a measured one from the Crystallography Open Database"}, "ground_state": {"method": "r²SCAN", "program": "our DFT code", "energy_above_hull_meV_per_atom": 13, "magnetic_order": "none"}, "run_times": {"this_property": ["Our DFT code, r²SCAN single point with Bader charges (26 atoms, 6×6×6 k-mesh): 27 s on 16 vCPUs (AMD EPYC)."]}}